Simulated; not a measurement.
{"formula": "BiInV2O8", "space_group": "P-3m1", "property": "band gap under pressure", "method": {"name": "r²SCAN, from cells of slightly less and more volume with the shape and atoms relaxed, at 0 K", "program": "dft", "known_error": "In our tests of r²SCAN on nine mostly stiff crystals without moments, the gap's dE/d ln V was on average 1.0 eV from the measured one and its dE/dP 7 meV per GPa, though a soft crystal's error per GPa can be many times that."}, "notes": ["The slopes leave out spin–orbit coupling, which can change them.", "The remaining notes are on the crystal's structure and ground state.", "With spin–orbit coupling a gap in r²SCAN is usually too narrow, so it needn't be nearer the real one than the gap without."], "caution": "Some of these results are doubtful; see the notes after them.", "values": {"gap_slope_with_pressure_meV_per_GPa": 9.1, "gap_slope_with_log_volume_eV": -0.95, "least_direct_gap_slope_with_log_volume_eV": -0.37, "hydrostatic_bulk_modulus_GPa": 105}, "structure": {"cell": {"a": 5.658, "c": 6.529}, "sites": [["Bi", "1a", 0, 0, 0], ["In", "1b", 0, 0, 0.5], ["V", "2d", "1/3", "2/3", 0.2037], ["O", "2d", "1/3", "2/3", 0.9563], ["O", "6i", 0.1618, 0.8382, 0.278]], "relaxed_in": "r²SCAN", "starting_structure": "a calculated one from the Alexandria database"}, "ground_state": {"method": "r²SCAN", "program": "dft", "energy_above_hull_meV_per_atom": 87, "band_gap_eV": 3.15, "band_gap_with_spin_orbit_eV": 2.63, "magnetic_order": "none"}, "notes_on_the_results": {"notes": ["With 2% less and more volume (steps of 0.02 in ln V), and the shape and atoms relaxed, the pressure changes by +2.18 and −2.01 GPa, which is a bulk modulus of 105 GPa. Each 1% of volume changes a by 0.33% and c by 0.33%.", "The r²SCAN gap changes by +18 meV when squeezed and by −20 meV when stretched, so dE/d ln V is −0.95 eV and dE/dP is 9.1 meV per GPa.", "The least direct gap changes by +7 meV when squeezed and by −8 meV when stretched, so its dE/d ln V is −0.37 eV and its dE/dP is 3.5 meV per GPa.", "A slope of under 1 eV in the volume is within the method's error, so even its sign is unsure.", "The remaining notes are on the crystal's structure and ground state.", "Without spin–orbit coupling, a wide gap in r²SCAN of an oxide of Bi is typically within about 10% of the measured edge of absorption."]}, "run_times": {"this_property": ["r²SCAN relaxation in a fixed cell, 5 runs (12 atoms, 288 k-points): from 7 s (1 step) to 10 s (3 steps) on 16 vCPUs (AMD EPYC), summing to 42 s.", "r²SCAN single point with band energies, 3 runs (12 atoms, 4×4×4 k-mesh, bands at 51 k-points): 13 to 29 s each on 4 vCPUs (AMD EPYC), summing to 69 s.", "Together these used 16 vCPU-minutes."]}}